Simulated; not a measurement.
{"formula": "KSe3", "space_group": "C2", "property": "dielectric response", "method": {"name": "r²SCAN perturbation theory for the field, and r²SCAN+rVV10 finite displacements for the vibrations, at 0 K", "program": "dft", "known_error": "In our tests against measurements, in r²SCAN, electronic permittivities of main-group and closed-shell compounds were typically 4% too high (65 crystals), and static ones under 20 were 4% off (85, mostly measured at room temperature)."}, "notes": ["In our tests on crystals that have gaps under 1.5 eV and no Pb or Bi, the electronic permittivity was up to 40% off.", "The indices and the reflectance, at normal incidence, hold well below the gap and above the vibrations, and the polarisability is by Clausius and Mossotti's relation. A single permittivity is a mean over directions, and the single index and the reflectance follow from the mean electronic permittivity. The principal indices are listed lowest first, and the birefringence is their spread.", "Tensors have x along a and y in the plane of a and b, and a Born tensor is that of the atom at its site's listed position, with a row for each direction of the field. An element's sites are numbered in the structure's order.", "The listed frequencies are harmonic, at Γ and transverse, with each degenerate set given once. Stability away from Γ wasn't calculated.", "The static permittivity is for a cell that keeps its shape, so it leaves out any part from a piezoelectric strain."], "caution": "Some of these results are doubtful; see the notes after them.", "structure": {"cell": {"a": 11.207, "b": 5.376, "c": 8.107, "beta": 95.52}, "sites": [["K", "4c", 0.0728, 0, 0.2547], ["Se", "4c", 0.1349, 0.5089, 0.7045], ["Se", "4c", 0.1113, 0.4958, -0.0078], ["Se", "4c", 0.1966, 0.91, 0.6355]], "relaxed_in": "r²SCAN+rVV10", "starting_structure": "a calculated one from the Materials Project"}, "values": {"static_permittivity": 12.4, "electronic_permittivity": 7.5, "ionic_permittivity": 4.87, "refractive_index": 2.74, "principal_refractive_indices": [2.233, 2.644, 3.246], "birefringence": 1.013, "reflectance_below_the_gap": 0.216, "electronic_polarisability_Å3_per_formula_unit": 19.9, "static_permittivity_tensor": [[9.01, 0, -2.27], [0, 12.6, 0], [-2.27, 0, 15.5]], "electronic_permittivity_tensor": [[7.09, 0, -2.69], [0, 6.99, 0], [-2.69, 0, 8.43]], "born_charges_e": [{"site": "K", "mean": 1.22, "tensor": [[1.35, 0.02, 0.07], [-0.03, 1.23, -0.16], [0.01, -0.03, 1.08]]}, {"site": "Se1", "mean": 0.61, "tensor": [[0.2, 0.81, -0.46], [-0.06, 1.11, -0.09], [-0.83, -0.89, 0.52]]}, {"site": "Se2", "mean": -0.22, "tensor": [[-0.12, -0.28, 0.51], [-0.11, -0.54, -0.02], [0.54, 0.12, -0.01]]}, {"site": "Se3", "mean": -1.61, "tensor": [[-1.43, -0.42, -0.12], [-0.1, -1.81, -0.2], [0.28, 0.44, -1.59]]}], "infrared_active_frequencies_cm-1": [17, 24, 40, 52, 53, 58, 73, 87, 94, 102, 107, 112, 120, 128, 149, 149, 184, 228, 230, 249, 258], "permittivity_that_each_adds": [1.43, 0.66, 0.16, 0.36, 0.19, 0.21, 0.09, 0.32, 0.03, 0.09, 0.37, 0.13, 0.17, 0.08, 0.0, 0.37, 0.0, 0.02, 0.0, 0.09, 0.09], "other_optical_frequencies_cm-1": [], "highest_polar_longitudinal_frequency_cm-1": 261}, "ground_state": {"method": "r²SCAN+rVV10", "program": "dft", "energy_above_hull_meV_per_atom": 67, "magnetic_order": "none"}, "notes_on_the_results": {"notes": ["The least direct gap is only 0.70 eV in r²SCAN+rVV10, whose gaps are usually too narrow, so the electronic permittivity and the figures that grow with it may be too large. In our tests r²SCAN's ε∞ was 7% above measurement in GaAs, but 29% in Cu₂O, whose band edge has d states.", "Of the 4.87 that the ions add to the mean permittivity, 1.43 comes from the vibration at 17 cm⁻¹ (kinetic energy 92% Se) and 0.66 from that at 24 cm⁻¹ (83% Se and 17% K). The polar vibrations' mean frequency, weighted by what each adds and taken over inverse squares, is 27 cm⁻¹.", "The lowest optical vibration's kinetic energy is 92% Se, and the highest one's 100% Se.", "The lowest frequency is too near zero to tell whether the crystal would distort, since for such a vibration a real one under 20 cm⁻¹ can't be told from an imaginary one.", "The remaining notes are on the crystal's structure and ground state.", "The crystal's relaxation moved far from the starting structure.", "Another structure of this formula, one built by analogy with a form of KS₃, in space group P2_1/c, lies 55 meV per atom below the crystal.", "At its size, the gap in r²SCAN+rVV10 is typically 20 to 40% too narrow, by our tests, and can be under half the real one."]}, "run_times": {"this_property": ["r²SCAN+rVV10 finite-difference Γ-point phonons with their ground state, 2 runs (8 atoms): 1.7 min (180 k-points) and 8.0 min (726 k-points) on 16 vCPUs (AMD EPYC).", "r²SCAN DFPT permittivity and Born charges with their ground state (8 atoms, 180 k-points, further k-points of its own for the field's response): 63 s on 16 vCPUs (AMD EPYC).", "Together these used 2.9 vCPU-hours."]}}